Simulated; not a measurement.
{"formula": "La2Ni5C3", "space_group": "P4/mbm", "property": "Seebeck coefficient against doping and temperature", "of": {"carriers": "holes"}, "method": {"name": "Boltzmann equation at a constant relaxation time, on HSE06's bands with spin–orbit coupling, as our own script fitted them to its levels and r²SCAN's", "program": "The DFT code and BoltzTraP2 26.3.1", "known_error": "In our tests on five undoped semimetals at 300 K, it had the wrong sign in two, and missed the measured coefficients by 8 to 79 μV/K, while it gave another, Fe₂VAl, a false gap of about 1 eV. In later tests with the DFT code on ScAs and WSi₂, whose bands overlap by over 1 eV, it had the right signs, and missed their small coefficients by up to 7 μV/K. Our only test on a doped crystal whose bands overlap by over 0.1 eV in r²SCAN was Cu₃SbSe₄, which is really a semiconductor, and there it missed measured coefficients by up to 370 μV/K."}, "notes": ["BoltzTraP2 interpolated the bands from 630 k-points that symmetry leaves distinct, and misses further points near the edges by about 5 meV.", "Each mass is that of one parabolic band with as many holes and the same conductivity or Seebeck coefficient. Those are of the holes alone, and count the undoped crystal's own among them.", "The values without an axis are for grains of all orientations side by side.", "While one sign of carrier conducts, the coefficient depends on how the relaxation time changes with energy, and not on its length. The second set of values has scattering in proportion to the density of states, which in doped crystals missed measurements by more, nearly always falling short, and sometimes had the wrong sign. Among undoped semimetals it had the measured sign in CoSi, NbP, NbAs, TaAs and ScAs, but on r²SCAN's bands not in Fe₂VAl.", "Doping only moves the Fermi level in the static crystal's bands, which is crude at 10²¹ per cm³. Phonon drag and polarons are left out, and whether the crystal can be so doped or so heated isn't calculated."], "caution": "Some of these results are doubtful; see the notes after them.", "structure": {"cell": {"a": 8.266, "c": 4.032}, "sites": [["La", "4g", 0.1627, 0.6627, 0], ["Ni", "2a", 0, 0, 0], ["Ni", "8j", 0.0749, 0.2127, 0.5], ["C", "2b", 0, 0, 0.5], ["C", "4h", 0.4419, 0.9419, 0.5]], "relaxed_in": "r²SCAN", "starting_structure": "a measured one from the Crystallography Open Database"}, "values": {"seebeck_coefficient_microvolt_per_K": null}, "ground_state": {"method": "r²SCAN", "program": "dft", "energy_above_hull_meV_per_atom": 0, "magnetic_order": "none"}, "notes_on_the_results": {"notes": ["The fit to HSE06's levels misses by more than our check allows. So the figures are only a guide, and aren't counted as this crystal's values.", "The bands are r²SCAN's, corrected by a fit to HSE06's own levels at 60 k-points. Near the edges the fit misses a point that is left out of it by about 79 meV, on average.", "The bands have an overlap of 0.43 eV, against an overlap of 0.19 eV in r²SCAN with spin–orbit coupling. A narrow gap or an overlap can change much with the method, and these results with it. HSE06 was made self-consistent on a thin k-mesh, which can widen a narrow gap by about 0.05 eV. HSE06 places f bands only roughly, so these results would be unreliable if the narrow f bands of La lay near a band edge, which this calculation doesn't tell.", "Within 0.3 eV of their top, the valence bands have maxima at Γ (one valley), at a point near k = (0, 0, 0.28) (2 valleys, 0.07 eV lower) and at a point near k = (0.35, 0.1, 0.5) (8 valleys, 0.23 eV lower). Here k is in the reciprocal axes of the conventional cell. Near the valence band's top the fit misses one of HSE06's own levels by 240 meV, so a valley there may be only the fit's, and the holes' masses and coefficients may be well off. Near the conduction band's bottom the fit misses one of HSE06's own levels by 46 meV. Valleys with a barrier of under 15 meV between them count as one.", "If the real crystal has a gap, even HSE06 may leave it too narrow or closed, since the structure was relaxed without one, which can move the bonds that set it.", "The undoped crystal's own electrons and holes change the coefficient by 10 μV/K or more up to 10²⁰ per cm³ at 300 K, up to 10²¹ at 600 K and up to 10²¹ at 900 K, and the second set's often at heavier doping and lower temperature too. Those values hang on the overlap, and on giving electrons and holes the same relaxation time.", "The undoped values hang on the overlap, and the coefficient above all on the assumption that electrons and holes have the same relaxation time. At 300 K the two sets disagree even in its sign, so the bands alone don't settle it.", "The highest power factor is sought among the dopings of 10¹⁷ to 10²¹ per cm³ that give the coefficient the carriers' own sign, and leave the Fermi level within 0.5 eV of the overlap. At 300, 600 and 900 K it is still rising at one of those limits. At 300, 600 and 900 K its coefficient is under 100 μV/K in size, so the carriers' own conduction of heat would leave a poor thermoelectric."]}, "run_times": {"this_property": ["r²SCAN+SOC single point with band energies, 17 runs (20 atoms, 180 k-points): from 31 s (bands at 6 k-points) to 1.9 min (bands at 63 k-points) on 16 vCPUs (AMD EPYC), summing to 18 min.", "Gaussian-process model of a hybrid's correction to the bands, 5 runs: 2 to 5 s each on 4 vCPUs (AMD EPYC), summing to 19 s.", "HSE06+SOC single point with band energies, 8 runs (20 atoms, 12 k-points, light settings): from 73 s to 99 s (both of those: bands at 6 k-points) on 32 vCPUs, summing to 11 min.", "BoltzTraP2, band interpolation and Boltzmann transport (20 atoms, 15 bands, 630 irreducible k-points): 15 s on 4 vCPUs (AMD EPYC).", "BoltzTraP2, band interpolation and search for valleys (20 atoms, 15 bands, 630 irreducible k-points): 11 s on 4 vCPUs (AMD EPYC).", "Together these used 11 vCPU-hours."]}}